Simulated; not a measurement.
{"material": "amorphous SiO₂/largely crystalline HfO₂ with an oxide layer of 75% Pa and 25% Eu", "family": "dipole layers between amorphous silica and largely crystalline hafnia", "design": {"dopant": "Pa", "codopant": "Eu", "share": 25}, "added_cations_1e14_per_cm2": {"Eu": 1.81, "Pa": 5.44}, "method": "Learned potentials made this structure. NEP89 quenched the two films, and PET-MAD relaxed them, and then, with every mass set to 25 u, melted the middle of the stack at 5000 K, held it at 3200 K for 4.5 ps, cooled it to 1400 K in 9 ps and then to 100 K, and relaxed it. r²SCAN in VASP at 420 eV (PAW, Γ point, dipole correction) then relaxed it for up to 12 steps, towards 0.12 eV/Å. Atoms tagged 0 stayed where the potentials put them, and those tagged 2 moved as one body. A threshold shift is the vacuum step of a blank, which is the same stack with a layer of HfO₂, less this stack's. The learned potential is poor for open 4f shells, so it melted Y in place of Eu, and only the DFT relaxation tells the two apart. There Eu is trivalent, with its 4f electrons held in the core, so their levels are left out of the gap. Our DFT code has no PAW file of Eu, Gd or Yb with 4f in the core, so VASP calculated these cells. The undoped ones are our DFT code's.", "check_against_measurements": "This method missed its check: for six elements, differences between mean shifts were 0.32 V off, where 0.25 was allowed and predicting no change gives 0.44. That supports a large change's direction, and not its size. The other quantities are unchecked. No measured shift was compared for Eu. No measured shift was compared for Pa.", "limits": "There is no silicon channel, gate metal or fixed charge, and the layer was put at the interface by hand. The potentials have no explicit long-range electrostatics. PET-MAD's energies favour large dipoles more than r²SCAN's do, so it probably exaggerates differences between layers. The slab's free faces can set its gap. The melt's height is fixed by an assumed volume for each oxide, which the added thickness mostly repeats.", "note": "This is one small glass. Its step scatters from glass to glass by 0.6 to 1.2 V, depending on the layer, so only the mean of many is a prediction. A state's shares are of its weight inside VASP's PAW spheres, and another division would give other shares.", "zero_of_the_shifts": "The blank only adds HfO₂ to HfO₂, which should shift nothing, yet its vacuum step lies 0.26 ± 0.05 V from that of the stack with no layer, for an unknown cause. So the zero of these shifts is unsure by about that much, and those from the blank were mostly more negative than the measured ones.", "threshold_shift_of_all_cells_V": {"mean": -0.34, "standard_error": 0.055, "cells": 128, "mean_from_the_stack_with_no_layer": -0.075}, "r2SCAN": {"vacuum_step_hafnia_less_silica_eV": -1.007, "slab_gap_eV": 2.79, "highest_filled_state_shares": {"Si": 0.0, "O": 0.95, "Hf": 0.05, "Pa": 0.0, "Eu": 0.0}, "lowest_empty_state_shares": {"Si": 0.0, "O": 0.01, "Hf": 0.0, "Pa": 0.99, "Eu": 0.0}, "threshold_shift_V": -0.609, "largest_force_left_eV_per_angstrom": 1.632, "dopants": {"Eu": {"effective_coordination_number": 4.69, "oxygen_bond_angstrom": 2.302, "share_of_its_oxygens_on_Si": 0.73, "share_of_its_oxygens_on_Hf": 0.18}, "Pa": {"effective_coordination_number": 5.27, "oxygen_bond_angstrom": 2.163, "share_of_its_oxygens_on_Si": 0.31, "share_of_its_oxygens_on_Hf": 0.59}}, "Si_O_Si_bridges": 40, "oxygens_on_one_Si": 17, "O_O_bonds": 0}, "structure_from_the_learned_potentials": {"cell_angstrom": [10.5, 10.5, 29.0], "elements": "Si O Si O O O O O O Si O O O O Si Si O Si O Si O O O O Si O Si Si O O Si O O Si Si Si O O O Si O Si O O O Si Si Si Si O O O O O O O O O O O Si Si O O Si O O Si O O O O Hf O O O O O O O O O O O Hf Hf Hf O Hf O O O O O Hf Hf O O Hf O Hf O O O Hf O O O O Hf Hf O O Hf O O O O Hf Hf O O Hf Hf O O Hf O O Hf O O O Hf Hf O O O Hf O Hf O Hf O O O O O Pa O O O O Pa Eu O O O O Eu Pa O Pa O O Pa O O O Pa", "tags": "11101010110010101110000110000110000010011010110111100110111000100001110011112122211211121222111221212222121122212221211121121112211112211221222211111111111111111111111111", "positions_angstrom": [[0.725, 7.484, 13.626], [10.497, 0.883, 10.079], [9.182, 1.648, 16.816], [9.895, 1.526, 5.965], [7.321, 3.85, 10.101], [2.95, 8.216, 5.243], [9.65, 7.673, 13.086], [3.954, 6.67, 8.667], [5.716, 0.815, 15.33], [10.228, 1.733, 14.118], [7.539, 0.433, 5.196], [5.524, 9.154, 5.168], [9.919, 6.058, 11.032], [8.316, 4.594, 7.608], [5.974, 4.014, 11.029], [4.426, 3.384, 8.49], [8.027, 10.165, 12.765], [7.198, 4.724, 8.713], [2.067, 2.454, 10.262], [0.412, 2.685, 6.508], [1.203, 8.597, 7.154], [1.874, 0.763, 8.132], [1.94, 2.366, 6.091], [7.206, 6.306, 9.051], [6.525, 6.908, 10.389], [10.326, 4.081, 5.943], [7.068, 9.426, 5.638], [8.041, 10.284, 8.237], [0.317, 2.795, 8.136], [5.575, 8.151, 9.939], [0.601, 6.961, 10.401], [9.375, 7.399, 7.188], [2.1, 6.208, 6.737], [9.219, 7.242, 5.571], [4.06, 9.236, 5.897], [2.875, 1.327, 6.942], [3.02, 0.208, 11.984], [3.12, 4.274, 8.162], [8.546, 5.795, 5.246], [8.838, 6.518, 12.185], [3.553, 6.515, 12.32], [1.636, 7.568, 5.964], [7.683, 7.428, 11.412], [5.764, 4.244, 8.137], [10.025, 2.622, 17.84], [2.88, 5.687, 13.53], [8.265, 1.59, 6.073], [4.259, 8.23, 8.924], [2.523, 2.98, 14.894], [1.186, 7.87, 11.641], [4.714, 3.212, 10.15], [0.289, 7.352, 5.038], [3.415, 0.221, 5.898], [7.903, 10.165, 9.836], [7.927, 2.559, 16.325], [9.588, 9.929, 7.902], [8.231, 5.328, 13.008], [3.463, 6.315, 14.904], [5.729, 5.632, 11.041], [7.849, 1.303, 7.652], [10.303, 8.498, 7.951], [2.657, 5.803, 8.212], [1.532, 6.103, 9.385], [7.112, 9.356, 7.27], [8.732, 4.411, 6.064], [4.313, 8.902, 7.448], [8.168, 8.371, 5.036], [1.074, 1.761, 9.202], [3.163, 8.906, 9.863], [10.388, 8.163, 9.532], [4.19, 2.051, 7.588], [7.878, 3.098, 5.572], [9.658, 6.491, 16.612], [5.917, 5.327, 18.429], [2.366, 4.771, 18.797], [9.142, 8.032, 17.962], [0.604, 4.186, 23.963], [0.455, 5.051, 16.652], [4.105, 4.186, 23.963], [0.605, 9.435, 23.963], [9.357, 1.777, 21.954], [4.088, 0.784, 20.377], [2.036, 8.478, 13.926], [7.605, 9.434, 23.962], [7.455, 9.46, 18.329], [4.128, 4.319, 17.852], [6.016, 6.874, 19.828], [4.106, 9.434, 23.963], [2.322, 6.8, 19.684], [5.856, 9.752, 22.143], [5.854, 1.779, 21.954], [9.356, 9.751, 22.142], [2.966, 8.699, 19.339], [4.196, 3.255, 19.722], [0.413, 4.405, 18.535], [2.355, 8.284, 23.534], [4.102, 6.994, 23.901], [8.969, 0.484, 18.002], [9.356, 3.035, 23.536], [7.697, 2.968, 19.308], [4.106, 5.62, 22.433], [7.608, 4.185, 23.964], [7.608, 6.993, 23.904], [4.107, 1.745, 23.91], [7.289, 4.069, 17.598], [2.355, 4.504, 22.145], [8.025, 5.438, 16.104], [0.515, 5.794, 20.219], [9.356, 4.499, 22.141], [5.856, 3.034, 23.536], [9.356, 8.284, 23.534], [3.762, 6.48, 17.386], [0.606, 6.993, 23.907], [4.107, 0.372, 22.438], [2.35, 7.03, 21.949], [4.144, 6.162, 20.308], [0.606, 1.744, 23.909], [9.942, 0.98, 15.575], [2.422, 7.754, 16.073], [9.247, 7.062, 19.827], [2.357, 1.782, 21.955], [4.514, 8.812, 15.813], [9.323, 1.779, 19.783], [2.356, 3.036, 23.538], [5.76, 0.199, 18.229], [0.59, 0.522, 20.198], [2.547, 2.174, 19.955], [5.857, 4.502, 22.145], [5.856, 7.028, 21.951], [5.801, 1.729, 19.654], [0.598, 2.994, 20.032], [5.665, 4.574, 16.026], [7.603, 0.576, 20.243], [7.607, 0.37, 22.436], [0.605, 5.621, 22.433], [6.084, 7.918, 18.07], [7.601, 8.342, 20.022], [7.606, 1.743, 23.905], [0.607, 0.372, 22.436], [2.645, 1.188, 18.173], [7.608, 5.619, 22.434], [9.359, 7.027, 21.951], [5.856, 8.285, 23.533], [2.357, 9.756, 22.146], [0.977, 2.751, 14.47], [2.218, 9.67, 16.656], [5.818, 3.317, 12.454], [9.12, 5.426, 18.443], [1.249, 9.59, 18.648], [0.391, 7.493, 15.298], [0.105, 0.631, 12.973], [5.267, 9.41, 12.853], [3.054, 4.011, 13.622], [6.559, 9.493, 14.408], [7.361, 3.831, 14.214], [7.471, 9.303, 16.205], [3.285, 1.563, 14.686], [1.266, 5.936, 13.453], [1.332, 7.381, 17.786], [3.405, 2.276, 11.899], [5.546, 6.757, 16.176], [8.912, 2.517, 13.684], [9.445, 10.182, 11.417], [6.494, 7.297, 14.461], [5.524, 2.718, 17.773], [3.358, 8.733, 12.048], [0.446, 8.296, 20.054], [7.611, 5.83, 20.395], [2.979, 3.478, 16.361], [4.164, 0.654, 16.582]]}, "structure_after_r2SCAN": {"cell_angstrom": [10.5, 10.5, 29.0], "elements": "Si O Si O O O O O O Si O O O O Si Si O Si O Si O O O O Si O Si Si O O Si O O Si Si Si O O O Si O Si O O O Si Si Si Si O O O O O O O O O O O Si Si O O Si O O Si O O O O Hf O O O O O O O O O O O Hf Hf Hf O Hf O O O O O Hf Hf O O Hf O Hf O O O Hf O O O O Hf Hf O O Hf O O O O Hf Hf O O Hf Hf O O Hf O O Hf O O O Hf Hf O O O Hf O Hf O Hf O O O O O Pa O O O O Pa Eu O O O O Eu Pa O Pa O O Pa O O O Pa", "tags": "11101010110010101110000110000110000010011010110111100110111000100001110011112122211211121222111221212222121122212221211121121112211112211221222211111111111111111111111111", "positions_angstrom": [[0.65, 7.587, 13.371], [10.436, 0.929, 10.019], [8.936, 2.088, 16.627], [9.895, 1.526, 5.965], [7.301, 3.9, 10.108], [2.95, 8.216, 5.243], [9.594, 7.911, 12.811], [3.954, 6.67, 8.667], [5.318, 1.164, 15.218], [9.966, 2.075, 13.945], [7.539, 0.433, 5.196], [5.524, 9.154, 5.168], [9.809, 6.076, 10.99], [8.316, 4.594, 7.608], [5.903, 4.011, 10.974], [4.426, 3.384, 8.49], [7.861, 10.39, 12.669], [7.185, 4.748, 8.698], [2.09, 2.423, 10.265], [0.412, 2.685, 6.508], [1.203, 8.597, 7.154], [1.874, 0.763, 8.132], [1.94, 2.366, 6.091], [7.119, 6.338, 9.003], [6.414, 6.925, 10.335], [10.326, 4.081, 5.943], [7.068, 9.426, 5.638], [8.041, 10.284, 8.237], [0.317, 2.795, 8.136], [5.447, 8.187, 9.971], [0.535, 6.919, 10.342], [9.375, 7.399, 7.188], [2.1, 6.208, 6.737], [9.219, 7.242, 5.571], [4.06, 9.236, 5.897], [2.875, 1.327, 6.942], [2.519, 0.054, 11.748], [3.12, 4.274, 8.162], [8.546, 5.795, 5.246], [8.736, 6.677, 12.092], [3.442, 6.6, 12.104], [1.636, 7.568, 5.964], [7.571, 7.51, 11.306], [5.764, 4.244, 8.137], [9.896, 2.891, 17.66], [2.779, 5.817, 13.357], [8.265, 1.59, 6.073], [4.184, 8.238, 8.897], [2.274, 3.192, 14.67], [1.162, 7.849, 11.542], [4.704, 3.17, 10.122], [0.289, 7.352, 5.038], [3.415, 0.221, 5.898], [7.848, 10.192, 9.829], [7.773, 3.148, 16.213], [9.588, 9.929, 7.902], [8.128, 5.658, 13.112], [3.32, 6.564, 14.692], [5.654, 5.634, 11.0], [7.849, 1.303, 7.652], [10.303, 8.498, 7.951], [2.657, 5.803, 8.212], [1.496, 6.073, 9.358], [7.112, 9.356, 7.27], [8.732, 4.411, 6.064], [4.313, 8.902, 7.448], [8.168, 8.371, 5.036], [1.088, 1.776, 9.198], [3.018, 8.878, 9.772], [10.353, 8.153, 9.516], [4.19, 2.051, 7.588], [7.878, 3.098, 5.572], [9.494, 6.906, 16.408], [5.587, 5.825, 18.141], [2.033, 5.259, 18.398], [8.967, 8.579, 17.76], [0.252, 4.523, 23.68], [-0.05, 5.232, 16.377], [3.754, 4.523, 23.68], [0.254, 9.772, 23.681], [9.006, 2.114, 21.671], [3.771, 1.085, 20.108], [1.924, 8.604, 13.7], [7.254, 9.771, 23.68], [7.07, 9.871, 18.047], [3.845, 4.69, 17.549], [5.661, 7.283, 19.569], [3.755, 9.771, 23.68], [1.966, 7.165, 19.411], [5.505, 10.089, 21.861], [5.502, 2.116, 21.671], [9.005, 10.088, 21.86], [2.481, 9.051, 18.86], [3.649, 3.496, 19.277], [0.131, 4.762, 18.324], [2.003, 8.621, 23.251], [3.751, 7.331, 23.618], [8.543, 0.921, 17.74], [9.005, 3.372, 23.253], [7.626, 3.483, 19.183], [3.754, 5.956, 22.15], [7.256, 4.522, 23.681], [7.256, 7.33, 23.621], [3.756, 2.082, 23.628], [7.083, 4.576, 17.589], [2.004, 4.841, 21.862], [7.603, 6.194, 16.051], [0.197, 6.139, 19.983], [9.005, 4.836, 21.858], [5.504, 3.371, 23.254], [9.005, 8.621, 23.252], [3.503, 6.852, 17.087], [0.254, 7.33, 23.625], [3.756, 0.709, 22.155], [1.998, 7.367, 21.667], [3.795, 6.544, 20.029], [0.255, 2.081, 23.626], [9.639, 1.334, 15.4], [2.218, 7.981, 15.834], [8.915, 7.461, 19.595], [2.006, 2.119, 21.673], [4.1, 9.249, 15.66], [9.039, 2.138, 19.563], [2.004, 3.373, 23.255], [5.386, 0.595, 17.989], [0.243, 0.827, 19.902], [2.129, 2.304, 19.638], [5.506, 4.839, 21.863], [5.505, 7.364, 21.669], [5.432, 2.066, 19.419], [0.339, 3.355, 19.808], [5.359, 5.002, 15.786], [7.228, 0.979, 19.964], [7.256, 0.706, 22.153], [0.254, 5.958, 22.151], [5.7, 8.358, 17.822], [7.265, 8.728, 19.718], [7.254, 2.08, 23.623], [0.256, 0.709, 22.154], [2.19, 1.271, 17.889], [7.256, 5.956, 22.151], [9.008, 7.364, 21.669], [5.504, 8.622, 23.251], [2.005, 10.093, 21.864], [0.708, 3.087, 14.291], [1.736, 9.913, 16.282], [5.741, 3.351, 12.414], [8.872, 5.888, 18.232], [0.667, 9.832, 18.245], [0.224, 7.665, 15.006], [-0.136, 0.94, 12.856], [4.852, 10.307, 12.642], [2.966, 4.161, 13.485], [6.256, 10.031, 14.122], [7.062, 4.112, 14.155], [7.063, 9.547, 15.952], [2.879, 1.694, 14.398], [1.152, 6.016, 13.309], [0.903, 7.593, 17.456], [3.433, 2.01, 11.954], [5.422, 7.129, 15.953], [8.642, 2.814, 13.507], [9.384, 10.306, 11.378], [5.856, 7.973, 14.022], [5.469, 3.293, 17.758], [3.295, 8.807, 11.915], [0.147, 8.609, 19.816], [7.25, 6.212, 20.106], [2.787, 3.592, 16.158], [3.629, 0.656, 16.326]]}, "run_times": ["melt and quench of 2 cells with the learned potential PET-MAD, 64 runs (170 atoms): 2,748 to 5,863 s each on 4 vCPUs (AMD EPYC, Intel Xeon).", "r²SCAN relaxation in VASP, 128 runs (170 atoms): 1,240 to 6,112 s each on 16 vCPUs (AMD EPYC, Intel Xeon).", "HSE06 single point in VASP, 4 runs (170 atoms): 1,778 to 3,280 s each on 16 vCPUs (AMD EPYC)."]}